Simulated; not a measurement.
{"formula": "C5H10Cl4N3O2P3", "space_group": "P-1", "property": "effective masses", "method": {"name": "r²SCAN+rVV10 without spin–orbit coupling or phonons, as the bare bands' conductivity masses, averaged over each edge's carriers at 300 K", "program": "The DFT code and BoltzTraP2 26.3.1"}, "notes": ["A carrier's mass is the harmonic mean over directions.", "The distance to the next band is the least at one k-point, among the states within 0.1 eV of the edge.", "A density-of-states mass gives the effective density of states at 300 K, and can lie under the conductivity mass where a band isn't parabolic.", "Values are capped at 50 mₑ. A heavier mass is only rough, and the interpolation's noise can make it far too light.", "Coordinates of k are in the reciprocal axes of the conventional cell.", "The remaining notes are on the crystal's structure and ground state.", "In a crystal of molecules, the gap in r²SCAN+rVV10 was typically 35 to 45% narrower than by G₀W₀ in our tests."], "structure": {"cell": {"a": 7.813, "b": 9.642, "c": 10.524, "alpha": 70.58, "beta": 71.04, "gamma": 73.28}, "sites": [["C", "2i", 0.0804, 0.1621, 0.2785], ["C", "2i", 0.2835, 0.1119, 0.2814], ["C", "2i", 0.3, 0.9758, 0.4062], ["C", "2i", 0.3544, 0.2379, 0.2934], ["C", "2i", 0.3941, 0.0646, 0.1484], ["H", "2i", -0.0026, 0.1962, 0.3729], ["H", "2i", 0.027, 0.0728, 0.2707], ["H", "2i", 0.062, 0.2594, 0.1903], ["H", "2i", 0.2377, 0.0077, 0.504], ["H", "2i", 0.2354, 0.8896, 0.4049], ["H", "2i", 0.2756, 0.2702, 0.3895], ["H", "2i", 0.3399, 0.3369, 0.206], ["H", "2i", 0.3395, 0.9791, 0.1353], ["H", "2i", 0.3957, 0.16, 0.0566], ["H", "2i", 0.4995, 0.2029, 0.295], ["P", "2i", 0.0129, 0.2934, 0.7512], ["P", "2i", 0.2751, 0.4242, 0.7625], ["P", "2i", 0.3726, 0.1363, 0.7261], ["O", "2i", 0.4122, 0.9955, 0.8501], ["O", "2i", 0.5079, 0.0922, 0.5916], ["N", "2i", 0.0692, 0.4345, 0.7609], ["N", "2i", 0.1684, 0.1555, 0.716], ["N", "2i", 0.422, 0.2773, 0.7452], ["Cl", "2i", 0.1393, 0.6346, 0.3876], ["Cl", "2i", 0.1726, 0.7821, 0.071], ["Cl", "2i", 0.2655, 0.471, 0.9382], ["Cl", "2i", 0.3676, 0.6034, 0.6195]], "relaxed_in": "r²SCAN+rVV10", "starting_structure": "a measured one from the Crystallography Open Database"}, "values": {"electron_mass_mₑ": 4.9, "electron_masses_by_direction_mₑ": {"at 15° from the normal to the ab plane": 2.7, "along a": 4.4, "normal to the ac plane": "over 50"}, "electron_density_of_states_mass_mₑ": 5.3, "effective_density_of_conduction_states_at_300_K_per_cm3": 3.1e+20, "conduction_bottom_at": "zone-boundary point k = (0, 0.5, 0)", "distance_to_the_next_conduction_band_eV": 0.11, "hole_mass_mₑ": 11, "hole_masses_by_direction_mₑ": {"at 11° from a": 6.3, "at 8° from [01−1]": 14, "at 12° from [011]": 34}, "hole_density_of_states_mass_mₑ": 7.8, "effective_density_of_valence_states_at_300_K_per_cm3": 5.4e+20, "valence_top_at": "zone-boundary point k = (0, 0.5, 0.5)", "distance_to_the_next_valence_band_eV": 0.0}, "ground_state": {"method": "r²SCAN+rVV10", "program": "dft", "energy_above_hull_meV_per_atom": 175, "magnetic_order": "none"}, "notes_on_the_results": {"notes": ["Electrons, whose edge lies at the zone-boundary point k = (0, 0.5, 0): 2.66 mₑ at 15° from the normal to the ab plane, 4.41 along a and 130 normal to the ac plane, with a harmonic mean of 4.92. Their density-of-states mass, with all bands and valleys, is 5.35 mₑ. At the edge's own wavevector, the next band lies 0.35 eV higher. Among the states within 0.1 eV of the edge, that vertical distance falls to about 0.11 eV."], "on_the_method": {"known_error": "We have no test on crystals of molecules or on bands as narrow as its electrons' and holes', whose masses depend strongly on the functional, and whose real carriers often hop as small polarons."}}, "run_times": {"this_property": ["r²SCAN+rVV10 single point with band energies, 5 runs (54 atoms, 18 k-points): from 12 s (bands at 34 k-points) to 2.2 min (bands at 320 k-points) on 16 vCPUs, summing to 6.0 min.", "BoltzTraP2, band interpolation and Boltzmann transport (54 atoms, 7 bands, 343 irreducible k-points): 6 s on 4 vCPUs (AMD EPYC).", "Together these used 97 vCPU-minutes."]}}